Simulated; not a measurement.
{"formula": "Bi25GaO39", "space_group": "P1", "property": "point defect", "of": {"defect": "Pb on Bi's site", "site": ["Bi", "1a", 0.2458, 0.0747, 0.5759]}, "method": {"name": "HSE06 supercell at one k-point, with the atoms held where r²SCAN left them after a search in PBEsol, and corrected for its size", "program": "VASP 6.6.1, with our DFT code for the band gap and the permittivities, and pydefect 0.10.1 for the correction"}, "notes": ["Charges from +3 to −1 were calculated, in a supercell of 130 atoms whose images lie 10.2 Å apart. There, at one mean-value k-point, away from Γ, VASP relaxed 15 defect structures with PBEsol, and then, with r²SCAN, the best at each charge that the defect held. A relaxation stops, often at its first step in the second functional, once it is predicted to gain under 4 meV more in the first or 8 meV in the second, and that gain is counted. One that runs out of steps may have up to 50 meV left. The size correction (after Kumagai and Oba) uses a static permittivity of 38 to 48 by axis. Of three sites it is on the one that is lowest at a charge of −1, by 0.26 and 0.28 eV in PBEsol. Its other charges were started only there, and on another site its levels may differ. Of the 25 sites that Bi has, only three were calculated.", "Spin–orbit coupling is left out, and could move a level in the 6p shell of Pb by half an eV or more, though hardly one in its 6s shell.", "But for a few atoms, the crystal's cell is nearly 2 copies of a smaller one. The smaller cell's bands and phonon branches are folded into this one's zone, so a gap may be direct, or a state or mode lie at Γ, only by that folding.", "Only the nearest neighbours are listed, so longer bonds may be left out.", "In such a compound of Bi, HSE06's gap may be too wide as well as too narrow, and the levels' depths err with it.", "The remaining notes are on the crystal's structure and ground state.", "With spin–orbit coupling a gap in r²SCAN is usually too narrow, so it needn't be nearer the real one than the gap without."], "caution": "Some of these results are doubtful; see the notes after them.", "structure": {"cell": {"a": 8.879, "b": 8.917, "c": 14.404, "alpha": 90.49, "beta": 90.35, "gamma": 109.78}, "sites": [["Bi", "1a", 0, 0, 0], ["Bi", "1a", -0.0093, 0.3274, 0.5182], ["Bi", "1a", 0.0312, 0.6745, 0.6737], ["Bi", "1a", 0.094, 0.6238, 0.9245], ["Bi", "1a", 0.1637, 0.8296, 0.1884], ["Bi", "1a", 0.2048, 0.1954, 0.3286], ["Bi", "1a", 0.2458, 0.0747, 0.5759], ["Bi", "1a", 0.2575, 0.734, 0.435], ["Bi", "1a", 0.2844, 0.4213, 0.7579], ["Bi", "1a", 0.3459, 0.0473, 0.8391], ["Bi", "1a", 0.3502, 0.3806, 0.0089], ["Bi", "1a", 0.4443, 0.594, 0.237], ["Bi", "1a", 0.4908, 0.8289, 0.6709], ["Bi", "1a", 0.4948, 0.4823, 0.5016], ["Bi", "1a", 0.5032, 0.8379, 0.0175], ["Bi", "1a", 0.5411, 0.1866, 0.167], ["Bi", "1a", 0.593, 0.1214, 0.4161], ["Bi", "1a", 0.6543, 0.3284, 0.6891], ["Bi", "1a", 0.7102, 0.6765, 0.8521], ["Bi", "1a", 0.7547, 0.257, 0.9379], ["Bi", "1a", 0.7982, 0.9295, 0.247], ["Bi", "1a", 0.8206, 0.867, 0.5095], ["Bi", "1a", 0.8438, 0.5477, 0.3373], ["Bi", "1a", 0.9154, 0.0828, 0.7451], ["Bi", "1a", 0.9961, 0.3606, 0.1574], ["Ga", "1a", 0.7668, 0.6047, 0.0902], ["O", "1a", 0.0086, 0.1058, 0.2107], ["O", "1a", 0.0166, 0.6088, 0.4567], ["O", "1a", 0.09, 0.3192, 0.0326], ["O", "1a", 0.1558, 1.0021, 0.7067], ["O", "1a", 0.1846, 0.6669, 0.7815], ["O", "1a", 0.1971, 0.1494, 0.9042], ["O", "1a", 0.211, 0.6635, 0.2725], ["O", "1a", 0.2583, 0.7239, 0.5929], ["O", "1a", 0.2652, 0.8326, 0.9738], ["O", "1a", 0.274, 0.3154, 0.5927], ["O", "1a", 0.2945, 0.357, 0.2209], ["O", "1a", 0.3094, 0.035, 0.2794], ["O", "1a", 0.3195, 0.5284, 0.4202], ["O", "1a", 0.3334, 0.5278, 0.9015], ["O", "1a", 0.3853, 0.6059, 0.0924], ["O", "1a", 0.4484, 0.2858, 0.4044], ["O", "1a", 0.4572, 0.2952, 0.7886], ["O", "1a", 0.4773, 0.9274, 0.148], ["O", "1a", 0.4813, 0.0995, 0.604], ["O", "1a", 0.4893, 0.5909, 0.7082], ["O", "1a", 0.52, 0.1123, 0.9623], ["O", "1a", 0.5749, 0.8025, 0.537], ["O", "1a", 0.652, 0.5077, 0.1947], ["O", "1a", 0.6656, 0.5053, 0.9823], ["O", "1a", 0.6897, 0.6434, 0.404], ["O", "1a", 0.688, 0.1842, 0.2799], ["O", "1a", 0.7022, 0.1613, 0.7723], ["O", "1a", 0.7578, 0.3299, 0.4711], ["O", "1a", 0.7689, 0.2241, 0.0926], ["O", "1a", 0.7829, 0.819, 0.0941], ["O", "1a", 0.7695, 0.8501, 0.7222], ["O", "1a", 0.8127, 0.5292, 0.7844], ["O", "1a", 0.8247, 0.0418, 0.919], ["O", "1a", 0.8202, 0.0214, 0.4028], ["O", "1a", 0.8837, 0.0989, 0.5922], ["O", "1a", 0.9582, 0.7959, 0.2854], ["O", "1a", 0.9575, 0.7942, 0.9038], ["O", "1a", 0.9662, 0.4203, 0.6475], ["O", "1a", 0.972, 0.5912, 0.0987]], "relaxed_in": "r²SCAN", "starting_structure": "a calculated one from the Materials Project"}, "values": {"host_band_gap_eV": 3.42, "stable_charges": [2, 1, -1], "transition_levels": [{"charges": "+2/+1", "above_valence_band_eV": 0.57, "below_conduction_band_eV": 2.85}, {"charges": "+1/-1", "above_valence_band_eV": 0.69, "below_conduction_band_eV": 2.74}]}, "ground_state": {"method": "r²SCAN", "program": "our DFT code", "energy_above_hull_meV_per_atom": 3, "magnetic_order": "none"}, "notes_on_the_results": {"notes": ["VASP then ran HSE06 on five of the defect's structures and on the perfect cell, with the atoms held. Those are the states that were stable in r²SCAN or might become so, and the hybrid hasn't tested any other charge. The valence-band top is the perfect cell's highest level, moved by r²SCAN's step from its k-point to the true top, and the gap of 3.4 eV is HSE06's by our DFT code. These values leave out spin–orbit coupling, which narrows the ground state's gap by 0.26 eV.", "As the Fermi level rises through the gap, the defect's charge goes from +2 to +1, then −1. (+2/+1) lies 0.57 eV above the valence-band top and 2.85 eV below the conduction-band bottom. (+1/−1) lies 0.69 eV above the valence-band top and 2.74 eV below the conduction-band bottom. It takes more than one electron at once (negative U), and there the charge 0 lies 0.16 eV higher.", "Counting from the valence-band top, the study from r²SCAN's energies, in the same gap, has (+2/0) at 0.55 eV; (0/−1) at 0.61 eV.", "At a charge of −1, it has 3 O at 2.22 Å, where Bi had 3 O at 2.07 Å. At a charge of +1, it has 3 O at 2.15 to 2.32 Å, where Bi had 3 O at 2.07 Å, and lies 0.6 Å off the site, and 2 O atoms have moved 0.8 to 0.9 Å off their sites, and two O have formed a bond of 1.50 Å. At a charge of +2, with one unpaired electron and 75% of the atoms' spin on two O, it has 4 O at 2.13 to 2.55 Å, where Bi had 3 O at 2.07 Å, and lies 0.7 Å off the site, and one O atom has moved 1.2 Å off its site, and two O have formed a bond of 1.42 Å.", "At a charge of +2, HSE06 leaves a force of 1.6 eV/Å, net of any in the perfect cell, on an atom, so that state might gain up to some tenths of an eV by relaxing.", "The remaining notes are on the crystal's structure and ground state.", "The ground state's band edges weren't searched for again with spin–orbit coupling, so its gap with that may be too wide.", "Without spin–orbit coupling, a wide gap in r²SCAN of an oxide of Bi is typically within about 10% of the measured edge of absorption."], "on_the_method": {"known_error": "Only two deep acceptors' levels were checked, which were 0.06 and 0.13 eV deeper than measured."}}, "run_times": {"this_property": ["Our DFT code, r²SCAN single point (65 atoms, 12 k-points): 31 s on 16 vCPUs (AMD EPYC).", "Our DFT code, HSE06 single point with band energies (65 atoms, 6 k-points, bands at 1 k-point): 9.2 min on 32 vCPUs (AMD EPYC).", "Our DFT code, r²SCAN single point with band energies (65 atoms, 18 k-points, bands at 4 k-points): 32 s on 16 vCPUs (AMD EPYC).", "Our DFT code, r²SCAN DFPT Γ-point phonons, permittivity and Born charges with their ground state (65 atoms, 18 k-points, further k-points of its own for the field's response): 2.3 h on 16 vCPUs (AMD EPYC).", "pydefect, finite-size charge corrections, 22 runs: 2 to 12 s each on 4 vCPUs (AMD EPYC), summing to 79 s.", "Its runs, timed or not, include those on the perfect crystal, and the semilocal search for the defect's structures."]}}